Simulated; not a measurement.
{"formula": "Ni2PdSn4", "space_group": "R-3m", "property": "optical response and colour of a metal", "method": {"name": "r²SCAN", "program": "dft", "known_error": "In our tests on 21 metals, its reflectance near 633 nm missed the measured one by 4 percentage points in the median, but by 19 to 28 in copper, TiN and AuAl₂, and in an earlier test by 38 in VN."}, "notes": ["The spectrum is that of independent particles, without local fields or spin–orbit coupling. The free electrons' damping isn't calculated, but taken as 0.1 eV. The transitions between bands are smeared by 0.1 eV, and their lifetimes, which would smooth peaks and dips, are left out.", "A reflectance is a flat surface's at normal incidence, and the colour is that of its mirror reflection in daylight. They and ε are means over polarisations. The film is free-standing and has that mean ε, and the sunlight is AM1.5G. The sphere is far smaller than the wavelength, and a value for a range is a mean over photon energy. The dip is the lowest clear local minimum from 390 to 750 nm, and its place is only rough.", "The lowest plasmon is taken as the first energy at which ε₁ rises through zero with an ε₂ under 2, or under 5 if that zero is sharp. The strongest peak of energy loss can lie far higher. Over 8 eV ε₁ often grazes zero, so the plasmon can be many eV wide, and another zero could have counted. Its energy hasn't been tested against measurement."], "values": {"unscreened_plasma_energy_of_free_electrons_eV": 6.24, "least_unscreened_plasma_energy_over_polarisations_eV": 4.26, "polarisation_of_plasmon_and_onset": "across c", "lowest_plasmon_eV": 14.78, "interband_onset_eV": null, "reflectance_percent": {"450 nm": 61, "550 nm": 58, "633 nm": 56, "650 nm": 57}, "permittivity_at_633_nm": {"ε1": 1.4, "ε2": 21}, "dip_in_reflectance": {"wavelength_nm": 610, "reflectance_percent": 56}, "interband_ε2": {"0.5 eV": 52, "0.75 eV": 28, "1 eV": 26, "1.25 eV": 21, "1.5 eV": 18, "2 eV": 21, "3 eV": 14, "5 eV": 7.8}, "colour_CIELAB": {"L*": 81, "a*": -1, "b*": -3, "C*": 3}, "sunlight_absorbed_by_an_opaque_piece_percent": 36, "daylight_through_a_10_nm_film_percent": 19, "width_of_hyperbolic_range_eV": 0.0, "absorption_of_a_small_sphere_in_water_um2_per_um3": {"400 to 700 nm": 13, "700 to 1350 nm": 5.2}, "mean_interband_ε2_from_800_to_2500_nm": 27}, "structure": {"cell": {"a": 4.15, "c": 26.849}, "sites": [["Ni", "6c", 0, 0, 0.0987], ["Pd", "3a", 0, 0, 0], ["Sn", "6c", 0, 0, 0.2003], ["Sn", "6c", 0, 0, 0.3846]], "relaxed_in": "r²SCAN", "starting_structure": "a calculated one from the Alexandria database"}, "ground_state": {"method": "r²SCAN", "program": "dft", "energy_above_hull_meV_per_atom": 2, "magnetic_order": "none"}, "notes_on_the_results": {"notes": ["The free electrons' plasma energy is 6.24 eV (7.0 across c and 4.3 along c). The plasmon is given for light polarised across c, where the crystal conducts best. With the transitions between bands, the lowest plasmon lies at 14.78 eV, where that polarisation's ε₁ rises through zero and ε₂, with the free electrons' part, is 0.67.", "Up to 8 eV, the mean ε₂ of the transitions between bands has a local peak of 23 at 2.2 eV. For light polarised across c, the ε₂ of the transitions between bands is already over 1 at 0.3 eV, the lowest energy that is looked at, so no onset is given. A clear window, in which it stays under 1 just above the plasmon, is looked for only where the plasmon lies under 5 eV.", "At 633 nm, by axis, ε is −4.9 + 19i across c and 14 + 25i along c. Depending on the polarisation, it reflects 58% across c and 52% along c, a contrast of 6 points.", "The absorption of a small sphere of it in water has no strong, clear peak between 0.5 and 5 eV, but rises to 67 μm² per μm³ by 5 eV. The sphere's plasmon needs ε₁ near −3.5 and a small ε₂.", "From 1.19 eV to 2.41 eV, ε₁ is negative for one polarisation and positive for another. But to count as hyperbolic it has to be larger in size than ε₂ in both, and no such range is 0.05 eV wide. Within that stretch it comes nearest at 1.54 eV, where ε is −11 + 19i across c and 11 + 18i along c."]}, "run_times": {"this_property": ["r²SCAN single point with independent-particle optics (7 atoms, 512 k-points, 55 empty bands, k·p interpolation between the k-points): 15 min on 4 vCPUs (AMD EPYC)."]}}